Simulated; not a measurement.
{"formula": "SiC", "space_group": "P3m1", "property": "point defect", "of": {"defect": "P on C's site", "site": ["C", "1a", 0, 0, 0.6752]}, "method": {"name": "r²SCAN supercell at one k-point, searched from several starting structures in PBEsol, corrected for its size, and set against HSE06's band edges", "program": "VASP 6.6.1, with our DFT code for the band edges and the permittivity, and pydefect 0.10.1 for the correction", "known_error": "Twenty donors' levels were 0.15 eV from measured ones on average, but the seven deeper than 0.1 eV were 0.4 off and the worst 1.4; formation energies were 0.5 eV off for Schottky and Frenkel pairs, nearly all in halides, and a like calculation of neutral oxygen vacancies was 0.8 eV off."}, "notes": ["The remaining notes are on the crystal's structure and ground state.", "The gap in r²SCAN is typically 20 to 30% too narrow, by our tests."], "caution": "Some of these results are doubtful; see the notes after them.", "structure": {"cell": {"a": 3.078, "c": 25.182}, "sites": [["Si", "1a", 0, 0, 0], ["Si", "1a", 0, 0, 0.2001], ["Si", "1a", 0, 0, 0.4001], ["Si", "1a", 0, 0, 0.6002], ["Si", "1b", "1/3", "2/3", 0.1001], ["Si", "1b", "1/3", "2/3", 0.5002], ["Si", "1b", "1/3", "2/3", 0.8001], ["Si", "1c", "2/3", "1/3", 0.3001], ["Si", "1c", "2/3", "1/3", 0.7], ["Si", "1c", "2/3", "1/3", 0.9001], ["C", "1a", 0, 0, 0.075], ["C", "1a", 0, 0, 0.275], ["C", "1a", 0, 0, 0.4751], ["C", "1a", 0, 0, 0.6752], ["C", "1b", "1/3", "2/3", 0.1753], ["C", "1b", "1/3", "2/3", 0.5754], ["C", "1b", "1/3", "2/3", 0.8753], ["C", "1c", "2/3", "1/3", 0.3753], ["C", "1c", "2/3", "1/3", 0.775], ["C", "1c", "2/3", "1/3", 0.9751]], "relaxed_in": "r²SCAN", "starting_structure": "a measured one from the Crystallography Open Database"}, "values": {"host_band_gap_eV": 2.9, "stable_charges": [1, 0], "transition_levels": [{"charges": "+1/0", "above_valence_band_eV": 2.84, "below_conduction_band_eV": 0.06, "kind": "shallow donor"}], "formation_energy_with_fermi_level_at_valence_band_top_eV": {"+1": 0.05, "0": 2.89}, "formation_energy_with_fermi_level_in_mid_gap_eV": 1.5, "growth_for_these_energies": {"favours_the_defect": "most", "chemical_potentials_from_elements_at_0_K_eV": {"P": -0.11, "C": -0.35}, "in_equilibrium_with": ["solid SiP from the Materials Project"]}}, "measured": ["Measured on SiC (6H, P63mc): defect level below the conduction band 85 meV (for P, donor, one of two levels).", "Measured on SiC (6H, P63mc): defect level below the conduction band 0.135 eV (for P, donor, deeper of two levels).", "Measured on SiC (6H, P63mc): defect level below the conduction band 0.0915 eV (for P, donor, one of three levels).", "Measured on SiC (4H, P63mc): defect level below the conduction band 93 meV (for P, donor).", "Measured on SiC (6H, P63mc): defect level below the conduction band 110 meV (for P, donor, quasicubic (k1, k2) sites unresolved, P-implanted and annealed layer, electrical measurements).", "Measured on SiC (4H, P63mc): defect level below the conduction band 54 meV (for P, donor)."], "ground_state": {"method": "r²SCAN", "program": "our DFT code", "energy_above_hull_meV_per_atom": 0, "magnetic_order": "none"}, "notes_on_the_results": {"notes": ["Charges from +1 to −1 were calculated, in a supercell of 180 atoms whose images lie 9.2 Å apart. There, at one mean-value k-point, away from Γ, VASP relaxed twelve defect structures with PBEsol, and then, with r²SCAN, the best at each charge that the defect held. A relaxation stops, often at its first step in the second functional, once it is predicted to gain under 4 meV more in the first or 8 meV in the second, and that gain is counted. One that runs out of steps may have up to 50 meV left. The size correction (after Kumagai and Oba) uses a static permittivity of 9.8 to 10.3 by axis. Of three sites it is on the one that is lowest at a charge of +1, by 0.02 and 0.09 eV in PBEsol. Its other charges were started only there, and on another site its levels may differ. Of the ten sites that C has, only three were calculated.", "Aligned by the mean electrostatic potential, HSE06's valence-band top lies 0.49 eV below r²SCAN's, and its conduction-band bottom 0.03 eV above r²SCAN's, whose gap is 2.38 eV with the supercell's settings. Unless it is said below, a deep level stays put while those edges move, so its depth changes by that edge's shift.", "The level (+1/0) is shallow: no deeper state of its electron was found by a search that began in PBEsol, and a hydrogen-like model with a calculated band mass of 0.47 free-electron masses binds it by roughly 0.065 eV.", "At a charge of +1, it has 4 Si at 2.12 to 2.15 Å, where C had 4 Si at 1.89 Å.", "At a charge of −1 the extra electrons spread widely from each of the search's usual starting structures that settled in PBEsol, whose conduction band lies too low. So four distorted starting structures were relaxed again at a k-point where that band lies 0.38 eV higher. None gave a settled structure with those electrons localised in the gap. A DX centre isn't ruled out.", "With the Fermi level at the valence-band top, the formation energy is 6.22 eV at a charge of −1. By these runs that charge is never stable, and in a larger cell the defect may not keep it.", "The supercell's shape and volume were held, and the strain around this P reaches its images, so the formation energies may be too high or too low.", "Only the nearest neighbours are listed, so longer bonds may be left out. HSE06 often makes so wide a gap too narrow, by a few tenths of an eV or, in the widest, by over 2 eV, so levels may lie further from one edge or both than is given, and one just inside the true gap may be missed. The edges' error also passes into the formation energies of charged states, and of those with a shallow or localised carrier.", "The remaining notes are on the crystal's structure and ground state.", "Another structure of this formula is level with the crystal within the error of its estimate. The estimate rests on a stored DFT result in VASP's r²SCAN, shifted by a fit to the scale of our DFT code's r²SCAN. Only the shift depends on a structure that a learned potential relaxed."]}, "run_times": {"this_property": ["Our DFT code, r²SCAN single point (20 atoms, 64 k-points): 9 s on 4 vCPUs (AMD EPYC 7R13).", "Our DFT code, HSE06 single point (20 atoms, 64 k-points): 28 s on 16 vCPUs (AMD EPYC).", "Our DFT code, r²SCAN single point with band energies (20 atoms, 144 k-points, bands at 4 k-points): 10 s on 4 vCPUs (Intel Xeon 6975P-C).", "Our DFT code, r²SCAN DFPT Γ-point phonons, permittivity and Born charges with their ground state (20 atoms, 64 k-points, further k-points of its own for the field's response): 5 s on one H100 GPU.", "pydefect, finite-size charge corrections, 12 runs: 3 to 5 s each on 4 vCPUs, summing to 46 s.", "Its runs, timed or not, include those on the perfect crystal, and any on an element, but not those behind its hull of competing phases."]}}